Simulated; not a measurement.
{"formula": "Cs2LaAcO4", "space_group": "P2/m", "property": "spin–orbit splittings at the band edges", "method": {"name": "r²SCAN with spin–orbit coupling", "program": "dft", "known_error": "In our tests on 11 semiconductors with no atom heavier than tellurium, r²SCAN's split-off energies were typically 5% under the measured ones (in Carrier and Wei, arXiv:cond-mat/0403409), while its gaps are usually too narrow, and its spin splittings have had only one test against measurement (Sakano et al., arXiv:1205.3005)."}, "notes": ["The bands, and so the gap, were made self-consistent with spin–orbit coupling, with no atom moved.", "The crystal has an inversion, which with time reversal keeps every level twofold, so no band's spins are split.", "Coordinates of k are in the reciprocal axes of the conventional cell.", "The remaining notes are on the crystal's structure and ground state.", "The gap in r²SCAN is typically 20 to 30% too narrow, by our tests.", "With spin–orbit coupling a gap in r²SCAN is usually too narrow, so it needn't be nearer the real one than the gap without."], "values": {"r²SCAN_gap_without_the_coupling_eV": 2.76, "r²SCAN_gap_with_the_coupling_eV": 2.52, "valence_top_at": "zone-boundary point k = (0.5, 0.5, −0.5)", "conduction_bottom_at": "zone-boundary point k = (0.5, 0.5, −0.5)", "valence_spin_splitting_meV": 0, "valence_spin_splitting_coefficient_α_eV_Å": 0, "conduction_spin_splitting_meV": 0, "conduction_spin_splitting_coefficient_α_eV_Å": 0}, "structure": {"cell": {"a": 6.643, "b": 3.836, "c": 7.27, "beta": 107.74}, "sites": [["Cs", "1a", 0, 0, 0], ["Cs", "1e", 0.5, 0.5, 0], ["La", "1f", 0, 0.5, 0.5], ["Ac", "1g", 0.5, 0, 0.5], ["O", "2m", 0.2178, 0, 0.6721], ["O", "2n", 0.2681, 0.5, 0.3264]], "relaxed_in": "r²SCAN", "starting_structure": "a calculated one from the Alexandria database"}, "ground_state": {"method": "r²SCAN", "program": "dft", "energy_above_hull_meV_per_atom": 8, "magnetic_order": "none"}, "notes_on_the_results": {"notes": ["Without the coupling, neither edge is a threefold level that lies clear of the other bands, so no split-off energy is given."]}, "run_times": {"this_property": ["r²SCAN+SOC single point with band energies (8 atoms, 54 k-points, with a search for the band edges over many further k-points): 2.7 min on 16 vCPUs (Intel Xeon)."]}}